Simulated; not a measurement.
{"formula": "LaRhTe", "space_group": "F-43m", "property": "Raman spectrum", "method": {"name": "harmonic modes at Γ, from force constants by displacements in r²SCAN+rVV10, and Born charges and Raman tensors by perturbation theory in r²SCAN, with Placzek's formula for a powder's areas at 532 nm and 300 K, off resonance", "program": "The DFT code, with our own scripts for the modes, their symmetries and their areas", "known_error": "In our tests on 40 insulators, half of 110 measured Raman lines were met within 1.4%, and nine in ten within 7%; the line of largest area was the one that is measured strongest in 8 of 10 crystals (whose spectra we took from memory), and no efficiency was set against a measured one."}, "notes": ["Strongest means of largest area. Widths aren't calculated, and a narrow line may stand taller.", "Only a few kinds of bond are examined in naming a mode's motion, so it may also stretch others.", "Stability away from Γ wasn't calculated.", "The values leave out spin–orbit coupling.", "The remaining notes are on the crystal's structure and ground state.", "Without spin–orbit coupling, a narrow gap in r²SCAN+rVV10 of a compound of Sb, Te, Hg or Tl can be too wide as well as too narrow."], "caution": "Some of these results are doubtful; see the notes after them.", "structure": {"cell": {"a": 6.71}, "sites": [["La", "4a", 0, 0, 0], ["Rh", "4c", 0.25, 0.25, 0.25], ["Te", "4b", 0.5, 0.5, 0.5]], "relaxed_in": "r²SCAN+rVV10", "starting_structure": "a calculated one from the Alexandria database"}, "values": {"lines_allowed_by_symmetry": 2, "strongest_line_cm-1": 89, "strongest_line_percent_of_area": 97, "strongest_line_efficiency_1e-9_per_cm_per_sr": 42000, "total_efficiency_1e-9_per_cm_per_sr": 43000, "lines": [{"frequency_cm-1": 89, "symmetry": "T2", "area_percent_of_strongest": 100, "kinetic_energy_and_motion": "Rh 67%, Te 29%; stretches Rh–Te"}, {"frequency_cm-1": 156, "symmetry": "T2", "area_percent_of_strongest": 3, "kinetic_energy_and_motion": "La 59%, Te 36%"}], "optical_modes_by_where_symmetry_allows_them": {"Raman and infrared": "2T2"}, "mean_electronic_permittivity": 14.86}, "ground_state": {"method": "r²SCAN+rVV10", "program": "dft", "energy_above_hull_meV_per_atom": 40, "magnetic_order": "none"}, "notes_on_the_results": {"notes": ["With a least direct gap of only 1.16 eV in r²SCAN+rVV10, the Raman strengths are rough, and in our test a gap of 1.2 eV gave ZnO the wrong strongest line. They grow fast as a gap narrows, so any error in the gap shows in them, and a laser of 2.33 eV that is near the real gap, or above it, gives other strengths, by resonance.", "Polar modes are given at their transverse frequencies, with only the Raman area that is scattered within about 15 cm⁻¹ of those. Their longitudinal and oblique waves scatter at other frequencies, up to 167 cm⁻¹, and are left out of the lines, the total and the shares.", "The remaining notes are on the crystal's structure and ground state.", "Another structure of this formula, one from Alexandria in space group P-6m2, lies 18 meV per atom below the crystal."]}, "run_times": {"this_property": ["r²SCAN+rVV10 finite-difference Γ-point phonons with their ground state (3 atoms, 7×7×7 k-mesh): 35 s on 4 vCPUs (Intel Xeon).", "r²SCAN DFPT permittivity and Born charges with their ground state (3 atoms, 7×7×7 k-mesh, further k-points of its own for the field's response): 19 s on 4 vCPUs (AMD EPYC).", "r²SCAN DFPT Raman tensors and χ⁽²⁾ with their ground state (3 atoms, 5×5×5 k-mesh, 7×7×7 k-mesh for the density and further k-points of its own for the field's response): 1.9 min on 16 vCPUs (Intel Xeon).", "Together these used 35 vCPU-minutes."]}}